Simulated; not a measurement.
{"formula": "Li2ZrF6", "space_group": "P-31m", "property": "quasiparticle band gap", "method": {"name": "G₀W₀ from r²SCAN, without phonons or spin–orbit coupling, but for the values that name the coupling", "program": "dft", "known_error": "We have no test on such halides, and in our tests on 47 oxides of early transition metals G₀W₀ from r²SCAN was 0.3 eV wider than the measured band gaps on average, and 1.2 above the edges of absorption."}, "notes": ["For the gap with spin–orbit coupling, each band edge is moved as the coupling moves it in r²SCAN.", "Excitons absorb light below this gap: in our calculations on halides by 0.1 eV in a network with a narrow gap, as in PbI₂, and by 0.5 to 2.3 eV where the gap is wide or the complexes are separate, as in NaCl, LiF and Cs₂TiBr₆.", "The DFT code gives the quasiparticle levels, and our own scripts extrapolate them in plane waves and k-points and interpolate them onto a denser mesh of k-points."], "values": {"band_gap_eV": 11.59, "gap_type": "indirect", "valence_top_at": "Γ", "conduction_bottom_at": "M", "least_direct_gap_eV": 11.69, "least_direct_gap_at": "M", "numerical_error_eV": 0.09, "quasiparticle_weight_at_valence_top": 0.8, "quasiparticle_weight_at_conduction_bottom": 0.85, "gap_between_the_same_states_in_r²SCAN_eV": 7.5, "gap_between_the_same_states_with_bare_exchange_eV": 20.9, "band_gap_with_spin_orbit_eV": 11.57, "least_direct_gap_with_spin_orbit_eV": 11.68}, "structure": {"cell": {"a": 4.951, "c": 4.642}, "sites": [["Li", "2c", "1/3", "2/3", 0], ["Zr", "1b", 0, 0, 0.5], ["F", "6k", 0.3304, 0, 0.2431]], "relaxed_in": "r²SCAN", "starting_structure": "a measured one from the Crystallography Open Database"}, "ground_state": {"method": "r²SCAN", "program": "dft", "energy_above_hull_meV_per_atom": 0, "band_gap_eV": 7.5, "magnetic_order": "none"}, "notes_on_the_results": {"notes": ["On 64 k-points, with the screening and the empty bands cut off at 100 eV, G₀W₀'s gap is an unconverged 11.30 eV. Extrapolating the mesh, from 24 and 64 points, changes that by −0.01 eV. Extrapolating the basis, by runs with harder PAW files and cutoffs of up to 400 eV on a coarser mesh, and by a remainder that is fitted to higher cutoffs in small cells, changes it by +0.30 eV. The numerical error is about ±0.09 eV, mostly from the basis.", "Leaving out phonons usually makes so wide a gap wider than the real one, but G₀W₀ itself can fall short here, and the two errors then partly cancel: against measured gaps with the phonons' narrowing removed, G₀W₀ from r²SCAN was 0.3 eV too narrow in MgO and 0.9 in LiF.", "Spin–orbit coupling changes r²SCAN's gap by under 0.02 eV."]}, "run_times": {"this_property": ["G₀W₀@r²SCAN quasiparticle energies with their ground state, 5 runs (9 atoms): from 8 s (2×2×2 k-mesh, 254 bands, 100 eV screening cutoff) to 87 s (2×2×2 k-mesh, 968 bands, 260 eV screening cutoff) on 4 vCPUs (Intel Xeon), summing to 3.0 min.", "G₀W₀@r²SCAN quasiparticle energies with their ground state (9 atoms, 2×2×2 k-mesh, 1,820 bands, 400 eV screening cutoff): 24 s on 16 vCPUs (AMD EPYC).", "r²SCAN single point with band energies, 2 runs (9 atoms, 5×5×5 k-mesh): 5 s (bands at 13 k-points) and 9 s (bands at 1 k-point) on 4 vCPUs (Intel Xeon).", "r²SCAN+SOC single point with band energies (9 atoms, 5×5×5 k-mesh, with a search for the band edges over many further k-points): 4 s on 16 vCPUs (AMD EPYC).", "Together these used 20 vCPU-minutes."]}}